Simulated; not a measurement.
{"formula": "SrAl2Te4", "space_group": "I422", "property": "band gap", "method": {"name": "HSE06, without phonons or spin–orbit coupling, but for the values that name the coupling", "program": "dft", "known_error": "In our tests on 150 semiconductors to which it gave 1 to 4 eV, HSE06 missed the measured gap by 0.3 eV on average, and was up to about 1 eV too narrow in ionic ones."}, "notes": ["The change that spin–orbit coupling makes to the gap is from HSE06 made self-consistent with it.", "In our tests on 16 gaps under 4 eV, HSE06 with the coupling was 0.2 eV narrower than measured on average, and it can be 1 eV narrower in an ionic crystal.", "Coordinates of k are in the reciprocal axes of the conventional cell."], "caution": "The crystal's structure or ground state is in some doubt; see the notes after the results.", "values": {"band_gap_eV": 2.15, "gap_type": "indirect", "valence_top_at": "Γ", "conduction_bottom_at": "zone-boundary point k = (1, 0, 0)", "least_direct_gap_eV": 2.32, "least_direct_gap_at": "zone-boundary point k = (1, 0, 0)", "band_gap_with_spin_orbit_eV": 1.93, "least_direct_gap_with_spin_orbit_eV": 2.3}, "structure": {"cell": {"a": 8.312, "c": 6.688}, "sites": [["Sr", "2a", 0, 0, 0], ["Al", "4c", 0, 0.5, 0], ["Te", "8j", 0.1727, 0.6727, 0.25]], "relaxed_in": "r²SCAN+rVV10", "starting_structure": "a calculated one from the Materials Project"}, "ground_state": {"method": "r²SCAN+rVV10", "program": "dft", "energy_above_hull_meV_per_atom": 13, "band_gap_eV": 1.85, "band_gap_with_spin_orbit_eV": 1.65, "magnetic_order": "none"}, "notes_on_the_results": {"notes": ["The remaining notes are on the crystal's structure and ground state.", "The crystal lies 13 meV per atom above another structure of this formula, one built by analogy with a form of BaAl₂Te₄, in space group P4/nbm."]}, "run_times": {"this_property": ["HSE06 single point with band energies (7 atoms, 45 k-points, bands at 5 k-points): 24 s on 16 vCPUs (AMD EPYC).", "HSE06 single point with band energies (7 atoms, 3×3×3 k-mesh, bands at 1 k-point): 5 s on 16 vCPUs (AMD EPYC).", "HSE06+SOC single point with band energies (7 atoms, 3×3×3 k-mesh, bands at 1 k-point): 39 s on 16 vCPUs (AMD EPYC).", "Together these used 18 vCPU-minutes."]}}